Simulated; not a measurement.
{"formula": "Li4RuO5", "space_group": "C2/c", "property": "orbital make-up of the electronic states", "method": {"name": "r²SCAN, with Löwdin's projections of the states", "program": "our DFT code", "known_error": "In our tests on 61 crystals, our DFT code and VASP agreed within 0.05 eV on a centre and 1 point on a share nine times in ten, but another choice of orbitals often changes a share by 10 to 60% of itself, and typically moves a centre by 0.1 eV, or by 0.3 for an early metal's d and 0.7 for a metal's p."}, "notes": ["Our DFT code projects the states on free atoms' orbitals, made orthogonal by Löwdin's method, and our own script averages over energy, so counts and shares are approximate.", "A shell's centre is the mean energy of the middle 80% of its filled states, over all its element's atoms, and its marks are the means around their 10% and 90% points. Its count includes its share of the bonds, so a formally empty shell has one too.", "What a shell has below the lowest energy that is counted, as in the 2s bands of N, O and F, is left out, so its count can be short.", "Energies are from the valence-band top, and states are counted down to −12 eV. A shell may have gaps between its marks, so its centre is a mean and needn't be a level. Weight in a distant band can pull a mark far out, and the centre too.", "The shares of the highest filled and the lowest empty state are means over any states that are degenerate with them. Those within 0.3 eV can differ, since a flatter band nearby can outweigh that state.", "The rest of the states lies in shells that aren't named, such as most elements' outer s, or in no orbital, as between the atoms. Most metals' empty p shells aren't projected on, so their neighbours' counts and shares take in part of that weight.", "The remaining notes are on the crystal's structure and ground state.", "r²SCAN can choose the wrong magnetic order, or give one to a crystal that really has none."], "caution": "The crystal's structure or ground state is in some doubt; see the notes after the results.", "values": {"filled_shells": {"Ru 4d": {"electrons_per_atom": 5.4, "centre_eV": -5.25, "lower_mark_eV": -6.4, "upper_mark_eV": -0.5}, "O 2p": {"electrons_per_atom": 5.0, "centre_eV": -3.01, "lower_mark_eV": -5.9, "upper_mark_eV": -1.0}}, "shares_within_0.3_eV_of_the_valence_band_top_percent": {"O 2p": 57, "Ru 4d": 38, "the rest": 5}, "shares_within_0.3_eV_of_the_conduction_band_bottom_percent": {"Ru 4d": 54, "O 2p": 41, "the rest": 5}, "shares_of_the_highest_filled_state_percent": {"O 2p": 59, "Ru 4d": 37, "the rest": 4}, "shares_of_the_lowest_empty_state_percent": {"Ru 4d": 56, "O 2p": 39, "the rest": 5}}, "structure": {"cell": {"a": 8.869, "b": 5.852, "c": 7.861, "beta": 98.78}, "sites": [["Li", "8f", 0.1156, 0.1696, 0.4458], ["Li", "8f", 0.2002, 0.3355, 0.1522], ["Ru", "4e", 0, 0.6676, 0.25], ["O", "4e", 0, 0.3596, 0.25], ["O", "8f", 0.0912, 0.1774, 0.9345], ["O", "8f", 0.1892, 0.3339, 0.6556]], "relaxed_in": "r²SCAN", "starting_structure": "a calculated one from the Open Quantum Materials Database"}, "ground_state": {"method": "r²SCAN", "program": "our DFT code", "energy_above_hull_meV_per_atom": 0, "magnetic_order": "antiferromagnetic"}, "notes_on_the_results": {"notes": ["The remaining notes are on the crystal's structure and ground state.", "Without a U, the gap in r²SCAN of a compound with moments on an open d shell can be several times too narrow.", "The ground state leaves out spin–orbit coupling, which is strong on Ru, and can change or remove the moments, and with them the order and any gap."]}, "run_times": {"this_property": ["Our DFT code, r²SCAN single point with density of states (40 atoms, 60 k-points, 490-point k-mesh for the density of states, spin-polarised): 2.7 min on 16 vCPUs (Intel Xeon)."]}}